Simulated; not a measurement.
{"formula": "SrSnS3", "space_group": "R-3", "property": "relaxed structure and formation energy", "method": {"name": "r²SCAN+rVV10", "program": "dft"}, "notes": ["A learned potential took the relaxation's first steps, and DFT finished it. No distortion of lower symmetry was looked for, except any that an order of spins or orbitals brings, so the crystal may be unstable against one.", "The values with spin–orbit coupling rest on a further run, with no atom moved. All the others leave it out.", "The hull is built from a list of measured and predicted phases of these elements, in the same method. Most of those were relaxed by a learned potential and then loosely by DFT, which in a few left the potential's cell as it was.", "The formation energy is relative to fcc Sr (ferromagnetic in r²SCAN+rVV10, unlike the real metal; the moments lower that metal by about 8 meV per Sr atom), grey Sn and orthorhombic S₈.", "The gap in r²SCAN+rVV10 is typically 20 to 30% too narrow, by our tests."], "values": {"formation_energy_eV_per_atom": -1.24, "energy_above_hull_meV_per_atom": 99, "cohesive_energy_eV_per_atom": 4.17, "band_gap_eV": 2.1, "gap_is_direct": false, "least_direct_gap_eV": 2.18, "density_g_per_cm3": 3.92, "volume_Å3_per_atom": 25.66, "magnetic_order": "none", "formation_energy_with_spin_orbit_eV_per_atom": -1.237, "band_gap_with_spin_orbit_eV": 2.1, "least_direct_gap_with_spin_orbit_eV": 2.16, "dimensions_of_bonding": 3, "is_polar": false, "nearest_neighbours_Å": {"Sn–S": 2.56, "Sr–S": 2.89}, "neighbours": {"Sr": "6 S (3 at 2.89 and 3 at 3.06 Å) [SrS₆ octahedron, angles 70 to 104°]", "Sn": "6 S (3 at 2.56 and 3 at 2.59 Å) [SnS₆ octahedron, angles 81 to 101°]", "S": "2 Sn at 2.56 and 2.59 Å (99° apart) and 2 Sr at 2.89 and 3.06 Å"}, "shortest_distances_of_other_pairs_Å": {"Sr–Sn": 3.88, "Sn–Sn": 3.93}, "lowest_mixture_of_other_formulas": [{"formula": "Sr3Sn2S7", "space_group": "Pbam", "share_of_atoms": 0.8, "formation_energy_eV_per_atom": -1.516, "structure_is_from": "the Materials Project"}, {"formula": "SnS2", "space_group": "P-3m1", "share_of_atoms": 0.2, "formation_energy_eV_per_atom": -0.521, "structure_is_from": "the Materials Project"}], "energy_above_that_mixture_meV_per_atom": 77}, "structure": {"cell": {"a": 6.787, "c": 19.294}, "sites": [["Sr", "6c", 0, 0, 0.1381], ["Sn", "6c", 0, 0, 0.3393], ["S", "18f", 0.0118, 0.3946, 0.9233]], "relaxed_in": "r²SCAN+rVV10", "before_relaxation": {"source": "a calculated one from the Alexandria database", "space_group": "R-3", "cell": {"a": 6.862, "c": 19.506}, "sites": [["Sr", "6c", 0, 0, 0.1374], ["Sn", "6c", 0, 0, 0.3399], ["S", "18f", 0.0141, 0.3958, 0.9232]]}}, "notes_on_the_results": {"notes": ["Through its 6 S, Sr shares a face with 1 Sn, edges with 3 Sr, and corners with 9 Sn. Through its 6 S, Sn shares a face with 1 Sr, edges with 3 Sn, and corners with 9 Sr.", "The crystal lies 99 meV per atom above another structure of this formula, one from the Materials Project in space group Pnma. That structure has a formation energy of −1.339 eV per atom and 22.6 Å³ per atom, and is listed with 20 atoms in its primitive cell. On its own mesh of k-points, that structure's gap is 1.1 eV in r²SCAN+rVV10. The Materials Project or the COD lists a sample in that space group.", "No moments survive from a start with parallel spins.", "The band gap is indirect, from a point near k = (0.21, −0.15, 1.2) to Γ. The least direct gap lies at a point near k = (0.05, 0.02, 1.5). Here k is in the reciprocal axes of the conventional cell."], "on_the_method": {"known_error": "On compounds with a large volume per atom in our tests, it missed measured formation enthalpies by 0.06 eV per atom and volumes by 1.7% on average. Its competing phases and elements may have used any of our builds. Put on one zero, their energies agreed within 0.13 meV per atom in nine of ten, but about one magnetic run in fifty ended in another state."}}, "run_times": {"relaxation_and_ground_state": ["The learned potential PET-MAD, first guess at the structure, which DFT may not use (10 atoms): 13 s on 4 vCPUs (AMD EPYC).", "r²SCAN+rVV10 single point, 3 runs (10 atoms): from 8 s (25 k-points) to 19 s (196 k-points) on 4 vCPUs (Intel Xeon), summing to 43 s.", "r²SCAN+rVV10 relaxation (10 atoms, 50 k-points, 5 steps): 7 s on 16 vCPUs (Intel Xeon).", "r²SCAN+rVV10 single point with band energies, 3 runs (10 atoms, 50 k-points): from 15 s (bands at 30 k-points) to 18 s (bands at 41 k-points) on 4 vCPUs (Intel Xeon), summing to 50 s.", "r²SCAN+rVV10+SOC single point with band energies (10 atoms, 25 k-points, bands at 11 k-points): 11 s on 16 vCPUs (Intel Xeon).", "Together these used 12 vCPU-minutes."]}}